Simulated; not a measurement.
{"film": "amorphous In–Zn oxide (In:Zn = 1:5)", "defect": "one added O", "series": "Added O atoms in amorphous In–Zn oxide (In:Zn = 1:5), from site to site", "method": "Plane-wave PAW DFT in our DFT code, at the one k-point (¼, ¼, ¼) and at the film's own fixed lattice. r²SCAN found the structures, with the middle of a smooth cutoff at 330 eV in the searches and then at 540 eV. HSE06, DD-PBE0 and HISS are single points at those structures, at 510 eV. DD-PBE0 has 1/ε∞ = 0.253 of exact exchange, by the film's calculated ε∞, and HISS is a double range-separated hybrid. An even number of electrons was relaxed without spin, and then tested for a lower magnetic state in r²SCAN, but in the hybrids only at a peroxide's saddles with a narrow gap. \"HSE06, relaxed\" is no single point, but has each structure converged again in HSE06. At each charge DFT relaxed starting structures about the site. Where a first round of those gave a form of the wanted sort, with an even number of electrons, a learned potential proposed more. The lowest form of that sort was taken, which needn't be the lowest in the cell. Where hops were searched, it then settled, step by step, into any lower minimum that it reaches with its charge kept, either over less than 0.2 eV or, if that minimum is no hop away, by a way no higher than its lowest hop. The film wasn't annealed about it. At −2 the added O is an oxide ion like the rest, and is taken to be the one that is left over when all O are matched to the perfect film's sites by the least movement. At 0 two O are bonded, as a peroxide. The first starts lay within about 3.5 Å of the chosen O, and were followed wherever they relaxed to. The charge −1, which has one hole within 4.2 Å of the added O, was searched from their forms. A single hole counts as trapped if two atoms have at least 0.45 of its spin in r²SCAN, by Hirshfeld's moments. r²SCAN tends to spread a hole, and to distort the film too little about it. It may find none where a hybrid would, and the hybrids' single points may bind one too weakly. That, or a missed form, would make the correlation energy U too low. So a hole was also relaxed in HSE06 directly, with the metals pushed back from one O near the defect, and the spin set there. It began from r²SCAN's lowest minimum, or from the form with no hole, and r²SCAN's starts may include its result. In \"HSE06, relaxed\", levels and comparisons between sites take the lower of the two forms, unless that hole went over 4.2 Å away. Where it's over 0.1 eV the lower, those comparisons leave out the other methods' values that involve this charge, as a film's means always do. They leave out those values in every method where HSE06's hole didn't stay at the defect, and r²SCAN's lies over 0.2 eV above one that spread or went elsewhere. A formation energy has the Fermi level at the same method's conduction edge, counts O from ½O₂ at rest, and has Kumagai and Oba's correction for a charge's images. A level (q/q′) is the Fermi level at which those charges' lowest forms tie. Unless they say otherwise, levels are counted from the same method's conduction edge in the perfect cell, with its atoms at rest, so a positive one is in the band. The valence edge is that cell's highest filled level, and a level under it means that the holes would rather be in the band. Two charges' forms may lie at different places, and what is calculated from both then includes the energy of that move. The edges are from a 2×2×2 mesh through Γ. Electrons that spread over more than a quarter of the atoms are the band's, and give no value. Atoms' charges and spins, lengths and harmonic wavenumbers are r²SCAN's, the last with all but the defect's own atoms held. A free energy adds the ideal gases, those atoms' modes and an O₂'s spin states, less the chosen O's three modes for each O of the film that those atoms include or replace, and no other change in the film's vibrations or edges. To see whether the glass itself had relaxed, each of r²SCAN's forms was undone and relaxed, which can miss a gain. A form one hop away wasn't, and may include one. It's the end of a hop that was recorded, and others may end lower. In, Ga and Zn count as bonded to O, F or N within 2.65, 2.35 and 2.5 Å, and to Cl within 0.35 more. Two anions are bonded within 2.1 Å, or 2.3 with Cl. A metal's count of O leaves out an added O₂. Its bond to O is broken or made if it passes that length by 0.15 Å on both sides. Coordinates are in Å from the middle of the defect's anions, or from the O that has most of a lone hole, as are a form's distances to the chosen site and to other forms. The film's change leaves out any atom that is added or taken out, with its bonds.", "film's_making": "The film is modelled by 6 cubic, periodic and stoichiometric cells of 150 atoms, with no surface and no hydrogen of their own. A learned potential cooled each from a melt, at 30 K/ps from 1,900 to 700 K, at no pressure. Most compositions were cooled more slowly, but those like this one then tend to crystallise. 2 more of this film's cells were dropped for beginning to crystallise. r²SCAN relaxed the cells to zero pressure, though a cube keeps a shear stress of about 1 GPa, and aged them: it put a vacancy (neutral, and +2) or a proton at each O, or a hydride beside each metal atom, relaxed, undid that and relaxed again, and kept any form that was over 0.04 eV lower with no O–O or metal–metal bond. A wider search can still find lower ones. A sputtered or ALD film isn't made so, and its structure may differ.", "known_errors": "At 30 sites of ten such defects in three compositions, r²SCAN's search was repeated with up to twice the starts and other random shakes. Of their 55 forms, 51 kept their energy within 0.05 eV. The other four differed by 0.3 to 0.5 eV (20 to 35% of r²SCAN's mean gap), two each way, so a search can miss a lower form. In cells four times as large, relaxed again in r²SCAN at the lower cutoff and with no new search, 55 formation energies moved by 0.13 eV, and 39 levels by 0.12 (root mean squares; both about 9% of that gap). Those of charged added O, of two holes and of two trapped electrons moved by up to 0.5. At the same structures, 16 r²SCAN levels differed in VASP by 0.04 eV, and 47 formation energies by 0.08 (root mean squares; 3 and 6% of that gap). From each method's conduction edge, 27 two-electron levels of added O, and of N, F or Cl in an O's place, lay on average 0.60 eV higher in r²SCAN than in the RPA with G₀W₀'s edge, and 0.42 higher in HSE06 (20 and 14% of G₀W₀'s gap). DD-PBE0's and HISS's differed from the RPA's by 2 and 4% of it (root mean squares).", "lab_check": "No energy or level of this defect in an amorphous film was compared with a measurement, so those and their trends with composition are unchecked. We found no sound measured energy of a peroxide of In, Ga or Zn. In crystals, the enthalpies of making Li₂O₂, SrO₂ and BaO₂ from their metals' oxides and O₂ were compared with measured ones, at 298 K and with r²SCAN's harmonic modes. HSE06's were too high by 0.29 eV for each added O (a root mean square; 49% of their size), which misses our bar of 0.2 eV, DD-PBE0's by 49%, HISS's by 41% and r²SCAN's by 27%. HSE06's changes between metals were off by 17% of the measured changes, within our bar of 50%. HSE06's gap of amorphous InGaZnO₄ is 21% under measured ones, and DD-PBE0's and HISS's are 8 to 9% over.", "cell": {"atoms": "In12 Zn60 O78", "side_Å": 12.31, "film's_density_g/cm³": 5.92}, "site": "cell 1, site 141, an O that was chosen at random, apart from its cell's others", "cell's_gap_eV": {"r²SCAN": 0.92, "HSE06": 2.04, "DD-PBE0": 2.76, "HISS": 2.92, "HSE06, relaxed": 2.07}, "calculated_static_permittivity_in_the_correction": 12.1, "charges": [{"charge": "0", "starting_structures": "48", "it_is": "a peroxide ion", "bonds": ["O–O at 1.507 Å"], "its_anions": [{"atom": "O", "its_metals_(and_how_many_O_each_has)": "In at 2.19 Å (6 O), Zn at 2.32 Å (5 O)", "Bader_charge_e": -0.67}, {"atom": "O", "its_metals_(and_how_many_O_each_has)": "Zn at 1.99 Å (4 O), Zn at 2.02 Å (4 O), In at 2.34 Å (6 O)", "Bader_charge_e": -0.74}], "from_the_chosen_site_Å": 3.39, "film's_change": {"furthest_move": "In by 0.95 Å", "move_over_0.5_Å": "2 In", "bonds_broken": "1 In–O"}, "atoms_within_3.5_Å_xyz": "O -0.61 -0.29 -0.34; O 0.61 0.29 0.34; Zn 1.90 -0.57 -0.95; Zn 0.04 0.68 2.20; In -2.11 1.27 -0.68; In 1.07 2.41 -0.55; O -1.45 1.81 1.50; Zn -2.13 -1.59 0.84; O 1.55 1.08 -2.09; O -0.87 2.84 -1.33; O 1.83 -2.48 -1.14; O -0.72 -2.96 1.27; Zn 0.17 -3.35 -0.43; O -3.35 0.12 0.58; O 0.34 -0.80 3.35; O -2.59 -0.84 -2.15", "its_own_atoms'_wavenumbers_cm⁻¹": [800, 527, 414, 314, 238, 202], "formation_energy_eV": {"r²SCAN": 0.53, "HSE06": 0.82, "DD-PBE0": 0.81, "HISS": 0.88, "HSE06, relaxed": 0.75}, "to_add_for_a_free_energy_eV": {"against": "0.2 bar of O₂"}}, {"charge": "−1", "starting_structures": "10, of which 1 shared their charge with a band, or had no bond to hold it and 7 spread the hole over many atoms", "its_anions": [{"atom": "O", "its_metals_(and_how_many_O_each_has)": "Zn at 1.92 Å (4 O), Zn at 1.92 Å (4 O), In at 2.10 Å (6 O), Zn at 2.41 Å (5 O)", "Bader_charge_e": -1.28}], "atoms_with_at_least_0.1_of_the_hole's_spin": [{"atom": "O", "its_metals_(and_how_many_O_each_has)": "Zn at 1.99 Å (4 O), In at 2.28 Å (6 O), In at 2.28 Å (6 O)", "Bader_charge_e": -0.99, "spin": 0.49, "is_the_defect's_own_atom": false}, {"atom": "O", "its_metals_(and_how_many_O_each_has)": "Zn at 1.97 Å (4 O), Zn at 2.01 Å (4 O), In at 2.17 Å (5 O)", "Bader_charge_e": -1.07, "spin": 0.37, "from_the_first_Å": 2.44, "is_the_defect's_own_atom": false}], "from_the_chosen_site_Å": 4.43, "film's_change": {"furthest_move": "O by 1.75 Å", "move_over_0.5_Å": "10 O, 10 Zn and 1 In", "bonds_broken": "1 In–O and 14 Zn–O", "bonds_made": "2 In–O and 11 Zn–O"}, "atoms_within_3.5_Å_xyz": "O 0.00 0.00 0.00; Zn -1.61 -0.86 -0.59; Zn 1.38 -0.60 1.20; In 1.30 0.41 -1.60; Zn -1.15 2.05 -0.50; O -2.18 0.70 -1.53; O 0.95 0.51 2.74; O 0.49 2.45 -1.58; O 2.96 0.29 0.21; Zn -0.74 1.71 2.37; O -0.32 3.01 1.06; O -1.32 -2.45 -1.69; O 1.66 -2.55 1.32; O 2.52 -1.52 -1.62; O 0.31 0.05 -3.37", "formation_energy_eV": {"r²SCAN": -0.45, "HSE06": -0.2, "DD-PBE0": -0.52, "HISS": -0.66, "HSE06, relaxed": -0.24}, "of_which_the_images'_correction_in_r²SCAN_eV": 0.09, "the_hole_as_it_relaxed_in_HSE06_directly,_with_that_method's_lengths_and_spins": {"its_anions": [{"atom": "O", "its_metals_(and_how_many_O_each_has)": "Zn at 1.92 Å (4 O), Zn at 1.92 Å (4 O), In at 2.08 Å (6 O), Zn at 2.42 Å (5 O)"}], "atoms_with_at_least_0.1_of_the_hole's_spin": [{"atom": "O", "its_metals_(and_how_many_O_each_has)": "Zn at 2.02 Å (4 O), In at 2.31 Å (6 O), In at 2.34 Å (6 O)", "spin": 0.68, "is_the_defect's_own_atom": false}, {"atom": "O", "its_metals_(and_how_many_O_each_has)": "Zn at 1.97 Å (4 O), Zn at 2.00 Å (4 O), In at 2.13 Å (5 O)", "spin": 0.24, "from_the_first_Å": 2.45, "is_the_defect's_own_atom": false}], "from_the_chosen_site_Å": 4.4, "from_the_other_charges'_forms_Å": {"0": 4.7, "−2": 0.1}, "film's_change": {"furthest_move": "O by 1.70 Å", "move_over_0.5_Å": "10 O, 11 Zn and 1 In", "bonds_broken": "2 In–O and 15 Zn–O", "bonds_made": "2 In–O and 11 Zn–O"}, "formation_energy_eV": {"HSE06, relaxed": -0.24}}}, {"charge": "−2", "starting_structures": "57", "it_is": "an oxide ion", "its_anions": [{"atom": "O", "its_metals_(and_how_many_O_each_has)": "Zn at 1.92 Å (4 O), Zn at 1.93 Å (4 O), In at 2.12 Å (6 O), Zn at 2.32 Å (5 O)", "Bader_charge_e": -1.29}], "from_the_chosen_site_Å": 4.45, "film's_change": {"furthest_move": "O by 1.84 Å", "move_over_0.5_Å": "10 O, 12 Zn and 1 In", "bonds_broken": "2 In–O and 13 Zn–O", "bonds_made": "1 In–O and 12 Zn–O"}, "atoms_within_3.5_Å_xyz": "O 0.00 0.00 0.00; Zn -1.61 -0.87 -0.57; Zn 1.37 -0.58 1.23; In 1.36 0.32 -1.60; Zn -1.09 1.99 -0.49; O -2.15 0.68 -1.55; O 0.55 2.40 -1.57; O 2.93 0.35 0.31; O 0.93 0.50 2.78; Zn -0.74 1.71 2.40; O -0.29 2.99 1.08; O -1.31 -2.45 -1.67; O 1.68 -2.54 1.29; O 0.34 -0.07 -3.36; O 2.64 -1.46 -1.63", "its_own_atoms'_wavenumbers_cm⁻¹": [594, 444, 279], "formation_energy_eV": {"r²SCAN": -1.1, "HSE06": -1.27, "DD-PBE0": -1.92, "HISS": -2.24, "HSE06, relaxed": -1.32}, "of_which_the_images'_correction_in_r²SCAN_eV": 0.35, "to_add_for_a_free_energy_eV": {"against": "0.2 bar of O₂"}}], "between_the_charges'_forms_in_r²SCAN_Å": {"0 and −1": 4.7, "0 and −2": 4.7, "−1 and −2": 0.0}, "levels_from_the_conduction_edge_eV": {"(0/−2)": {"r²SCAN": -0.81, "HSE06": -1.05, "DD-PBE0": -1.37, "HISS": -1.56, "HSE06, relaxed": -1.03}, "(0/−1)": {"r²SCAN": -0.98, "HSE06": -1.01, "DD-PBE0": -1.33, "HISS": -1.54, "HSE06, relaxed": -0.99}, "(−1/−2)": {"r²SCAN": -0.65, "HSE06": -1.08, "DD-PBE0": -1.4, "HISS": -1.58, "HSE06, relaxed": -1.08}}, "those_levels_over_the_valence_edge_eV": {"(0/−2)": {"r²SCAN": 0.1, "HSE06": 1.0, "DD-PBE0": 1.39, "HISS": 1.36, "HSE06, relaxed": 1.03}, "(0/−1)": {"r²SCAN": -0.06, "HSE06": 1.03, "DD-PBE0": 1.43, "HISS": 1.39, "HSE06, relaxed": 1.08}, "(−1/−2)": {"r²SCAN": 0.27, "HSE06": 0.96, "DD-PBE0": 1.35, "HISS": 1.34, "HSE06, relaxed": 0.98}}, "correlation_energy_U,_the_second_electron's_level_less_the_first's_eV": {"r²SCAN": 0.33, "HSE06": -0.07, "DD-PBE0": -0.07, "HISS": -0.05, "HSE06, relaxed": -0.1}, "stablest_of_these_charges_at_the_conduction_edge,_before_any_hop": {"r²SCAN": "−2", "HSE06": "−2", "DD-PBE0": "−2", "HISS": "−2", "HSE06, relaxed": "−2"}, "those_methods_agree_on_it": true, "notes": ["At charge 0, the film doesn't go back once the defect is undone, but in r²SCAN stays 0.22 eV over where it began.", "In r²SCAN the level (0/−1) is under the valence edge, so that charge's holes would rather be in the band."], "note_on_the_runs": "A run of rough relaxations has up to four, with the time of all and the steps of the longest.", "run_times": ["rough r²SCAN relaxations of a search, in our DFT code, 46 runs (150 to 151 atoms): 112 to 1,298 s each on 4 vCPUs (AMD EPYC, Intel Xeon).", "relaxations with a learned potential, and not DFT, 2 runs (151 atoms): 7 s each on one shared H100.", "r²SCAN relaxation and single point, in our DFT code, 7 runs (150 to 151 atoms): 165 to 747 s each on 8 vCPUs (AMD EPYC, Intel Xeon).", "single points in HSE06, DD-PBE0, HISS, with the search for lower states, in our DFT code, 4 runs (151 atoms): 38 to 108 s each on one H100.", "HSE06 relaxation and single point, in our DFT code, 5 runs (151 atoms): 21 to 63 s each on one H100.", "r²SCAN force constants by finite differences, in our DFT code, 3 runs (150 to 151 atoms): 131 to 284 s each on 8 vCPUs (AMD EPYC).", "the molecule O₂ in each method, in our DFT code (2 atoms): 44 s on one H200.", "rough r²SCAN relaxations of a search, in our DFT code (150 atoms): 7 s on one H200.", "r²SCAN relaxation and single point, in our DFT code (150 atoms): 10 s on one H200.", "single points in HSE06, DD-PBE0, HISS, with the search for lower states, in our DFT code (150 atoms): 33 s on one H200.", "HSE06 relaxation and single point, in our DFT code (150 atoms): 16 s on one H200.", "single points in r²SCAN, HSE06, DD-PBE0, HISS, with the search for lower states, in our DFT code (150 atoms): 91 s on one H200.", "single points in HSE06, with the search for lower states, in our DFT code (150 atoms): 30 s on one H200."]}